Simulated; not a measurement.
{"material": "amorphous C₅₉B₄₁ at 2.167 g/cm³", "family": "covalent amorphous films", "design": {"base": "B", "second": "C", "second_percent": 59, "third": null, "third_percent": 0, "fourth": null, "fourth_percent": 0, "packing": 72}, "nominal_atomic_percent": {"B": 41.0, "C": 59.0}, "method": "One cell of this glass, which learned potentials quenched from the melt and DFT then relaxed. One cell's values scatter about the glass's. Springs hindered gas molecules from forming while it was hot, and where there is Si they also hinder any O from bonding to C or H. The density is an input. So fast a quench leaves far more dangling bonds than a real film has, and the composition may really crystallise or unmix. VASP then calculated the cells in r²SCAN+rVV10 at one k-point, without spin. A cell counts as relaxed if no force is over 0.15 eV/Å. A learned potential proposes how the ions follow a strain or a field, and directions in which it slides are pinned. That can leave one cell's modulus a fifth too high. The moduli are Voigt's averages, an upper bound. Neighbours are counted within 0.4 Å of the sum of their covalent radii but not across four-membered rings, and their means are over the atoms other than hydrogen. The mean bond length averages each kind of bond's median, and leaves out bonds to hydrogen. The formation energy is from the elements' crystals and molecules, whose runs had their own cutoff and k-meshes, with no correction. The electrons' responses are plain r²SCAN's. The spectrum is of independent electrons on a finer mesh, with the empty bands raised by HSE06's shift. The index is at 633 nm, from ε∞ in a finite field, with that spectrum's dispersion. A defect's absorption can pull a cell's index below √ε∞.", "check_against_measurements": {"summary": "Against measurements on deposited films, at their measured densities, this method's mean error, and its root-mean-square error in a change, were: Young's modulus 15% high and 31% (9 cases, and 4 with no value); index 31% high and 76% (10 cases, and 7 with no value); dielectric constant κ 4% low and 23% (13 cases, and 1 with no value). Over amorphous materials of all sorts, they were 1% high and 2% for 50 bond lengths, and 1% high and 13% for 53 coordination numbers. The index did no better than predicting no change. No formation energy or thermal conductivity was compared.", "properties": {"Young's modulus": {"bar": "missed, with an error in a change of 31%, against a bar of 22% and 143% for predicting no change", "least_change_taken_as_resolved": "37%"}, "dielectric constant κ": {"bar": "missed, with an error in a change of 23%, against a bar of 15% and 40% for predicting no change", "least_change_taken_as_resolved": "27%"}, "mean bond length": {"bar": "missed, with an error in a change of 2.7% among films, against a bar of 2% and 22% for predicting no change", "least_change_taken_as_resolved": "4%"}, "mean coordination number": {"bar": "missed, with an error in a change of 13% (15% among films), against a bar of 10% and 69% for predicting no change", "least_change_taken_as_resolved": "17%"}}, "failed": {"refractive index": "an error in a change of 76%, against a bar of 3.5% and 18% for predicting no change"}}, "atoms_in_the_cell": {"B": 40, "C": 58}, "density_g_per_cm3": 2.167, "youngs_modulus_gpa": 247.709, "mean_coordination": 3.612, "mean_bond_length_angstrom": 1.583, "formation_energy_ev_per_atom": 0.429, "pressure_gpa": -2.825, "bulk_modulus_gpa": 181.033, "shear_modulus_gpa": 97.374, "hse06_gap_between_levels_at_gamma_ev": 1.064, "failures": ["It gave no response to a field. Its ε∞ was very uneven or far too large, as a level in the gap can make it, and is left out."], "structure_from_the_learned_potential": {"cubic_cell_side_angstrom": 9.529, "positions_angstrom": {"B": [[4.025, 7.809, 1.507], [2.837, 0.115, 9.311], [0.812, 3.27, 1.403], [8.609, 4.577, 9.209], [9.001, 8.208, 2.786], [4.876, 1.913, 4.573], [4.684, 0.7, 2.314], [0.915, 9.284, 4.58], [1.348, 6.966, 8.91], [8.687, 3.09, 1.736], [1.137, 8.926, 8.564], [6.454, 2.052, 1.603], [2.821, 7.233, 7.331], [6.068, 4.432, 0.192], [3.277, 8.707, 3.816], [8.324, 6.804, 0.998], [6.66, 1.275, 6.2], [0.43, 5.207, 5.409], [4.885, 6.177, 8.202], [4.451, 6.692, 5.581], [3.457, 2.466, 1.179], [2.646, 1.623, 3.867], [2.427, 5.234, 7.134], [9.092, 5.431, 6.853], [1.945, 5.303, 0.393], [1.37, 3.205, 6.124], [7.391, 7.207, 8.156], [7.441, 2.732, 8.042], [0.16, 7.953, 0.135], [4.944, 1.46, 7.798], [5.834, 8.444, 3.328], [5.153, 8.477, 8.92], [1.613, 9.381, 2.059], [0.321, 0.125, 0.658], [4.216, 4.376, 4.88], [3.377, 4.35, 2.079], [6.755, 5.629, 4.52], [4.39, 4.449, 7.71], [5.69, 5.993, 2.154], [3.86, 5.856, 3.251]], "C": [[0.359, 3.165, 7.386], [2.453, 4.87, 3.291], [6.419, 4.633, 1.802], [0.786, 5.078, 1.474], [1.753, 0.84, 0.776], [3.829, 1.064, 8.572], [7.931, 1.794, 1.453], [8.859, 5.315, 1.068], [8.088, 7.861, 9.364], [2.139, 2.711, 4.859], [1.444, 5.357, 8.372], [2.025, 0.163, 3.575], [4.994, 5.597, 4.338], [2.645, 4.177, 4.633], [4.8, 3.156, 5.52], [8.118, 5.072, 3.554], [1.048, 5.107, 2.899], [6.114, 9.384, 0.232], [5.761, 3.362, 2.011], [1.839, 4.747, 5.792], [7.277, 3.922, 8.949], [3.333, 7.783, 5.071], [5.853, 0.851, 4.994], [0.567, 8.328, 1.698], [4.42, 8.768, 2.713], [4.357, 3.217, 2.329], [5.111, 3.294, 6.852], [4.647, 4.908, 9.197], [7.803, 7.369, 2.346], [5.532, 1.018, 0.904], [7.929, 4.538, 2.13], [5.77, 7.058, 6.391], [6.528, 9.342, 4.352], [7.469, 9.14, 0.317], [4.348, 1.577, 0.3], [5.846, 7.425, 7.859], [8.0, 0.536, 6.116], [0.163, 4.548, 8.07], [1.332, 8.978, 6.042], [3.839, 5.943, 7.028], [1.927, 2.295, 1.068], [9.494, 5.178, 3.927], [6.14, 2.192, 7.326], [9.03, 8.889, 4.159], [9.061, 0.867, 6.939], [4.173, 6.263, 1.768], [2.573, 7.896, 8.714], [4.087, 1.911, 3.127], [8.378, 0.626, 0.832], [7.924, 6.358, 6.938], [0.697, 9.482, 7.149], [6.938, 6.385, 5.911], [7.918, 9.252, 4.903], [6.517, 7.203, 2.699], [2.409, 8.003, 6.068], [3.702, 8.322, 0.07], [8.895, 2.203, 7.572], [3.517, 5.255, 0.769]]}}, "structure_relaxed_by_dft": {"cubic_cell_side_angstrom": 9.529, "positions_angstrom": {"B": [[4.08, 7.862, 1.536], [2.551, 0.032, 9.216], [0.826, 3.274, 1.33], [8.588, 4.645, 9.109], [8.968, 8.226, 2.828], [4.783, 1.865, 4.633], [4.703, 0.728, 2.367], [0.932, 9.319, 4.593], [1.345, 6.935, 8.957], [8.726, 3.062, 1.727], [1.008, 8.999, 8.589], [6.478, 2.004, 1.734], [2.87, 7.294, 7.355], [6.071, 4.504, 0.142], [3.316, 8.745, 3.825], [8.291, 6.765, 1.002], [6.547, 1.184, 6.346], [0.457, 5.252, 5.336], [4.845, 6.228, 8.175], [4.43, 6.683, 5.513], [3.469, 2.47, 0.951], [2.671, 1.628, 3.887], [2.393, 5.295, 7.045], [9.105, 5.52, 6.738], [1.969, 5.319, 0.338], [1.304, 3.233, 6.062], [7.362, 7.25, 8.118], [7.386, 2.785, 8.022], [0.151, 7.919, 0.154], [5.411, 1.111, 8.603], [5.888, 8.357, 3.39], [5.151, 8.622, 8.778], [1.582, 9.424, 2.064], [0.29, 0.107, 0.728], [4.22, 4.317, 4.901], [3.38, 4.333, 2.029], [6.762, 5.768, 4.373], [4.475, 4.414, 7.753], [5.678, 5.959, 2.164], [3.868, 5.854, 3.219]], "C": [[0.331, 3.205, 7.335], [2.493, 4.898, 3.252], [6.424, 4.587, 1.759], [0.819, 5.074, 1.404], [1.728, 0.862, 0.767], [3.937, 0.387, 8.885], [7.93, 1.769, 1.521], [8.859, 5.275, 1.011], [8.06, 7.844, 9.377], [2.118, 2.717, 4.816], [1.416, 5.434, 8.279], [2.048, 0.163, 3.568], [4.966, 5.558, 4.325], [2.68, 4.165, 4.589], [4.775, 3.126, 5.618], [8.157, 5.075, 3.478], [1.085, 5.135, 2.84], [6.165, 9.445, 0.144], [5.746, 3.329, 1.989], [1.852, 4.746, 5.724], [7.235, 4.06, 8.81], [3.338, 7.817, 5.091], [5.76, 0.769, 5.089], [0.542, 8.348, 1.74], [4.503, 8.78, 2.737], [4.326, 3.181, 2.233], [5.081, 3.196, 6.967], [4.662, 4.976, 9.203], [7.807, 7.329, 2.343], [5.615, 1.01, 0.959], [7.953, 4.501, 2.086], [5.758, 7.106, 6.301], [6.517, 9.313, 4.438], [7.514, 9.149, 0.31], [4.366, 1.449, 0.281], [5.807, 7.471, 7.794], [7.955, 0.565, 6.168], [0.134, 4.608, 7.977], [1.345, 9.042, 6.058], [3.83, 5.966, 6.995], [1.944, 2.338, 0.921], [0.009, 5.226, 3.842], [6.018, 2.06, 7.524], [9.027, 8.947, 4.179], [9.021, 0.909, 6.981], [4.17, 6.327, 1.748], [2.585, 7.869, 8.77], [4.11, 1.933, 3.146], [8.376, 0.613, 0.859], [7.914, 6.435, 6.876], [0.67, 0.018, 7.161], [6.948, 6.466, 5.837], [7.922, 9.296, 4.953], [6.539, 7.059, 2.85], [2.435, 8.065, 6.111], [3.744, 8.355, 0.085], [8.848, 2.256, 7.569], [3.517, 5.274, 0.736]]}}, "run_times": ["melt and quenches on learned NEPs in LAMMPS, and an anneal on PET-MAD-S 1.6, 6 runs (98 to 102 atoms): 4,723 to 5,412 s each on 4 vCPUs (AMD EPYC).", "r²SCAN+rVV10 relaxation in VASP, 6 runs (98 to 102 atoms): 509 to 1,732 s each on 16 vCPUs (AMD EPYC, Intel Xeon).", "r²SCAN response to a field in VASP, 3 runs (98 to 102 atoms): 1,133 to 1,661 s each on 16 vCPUs (AMD EPYC, Intel Xeon).", "r²SCAN+rVV10 force constants in VASP (98 atoms): 579 s on 16 vCPUs (AMD EPYC).", "r²SCAN+rVV10 elastic constants in VASP, 6 runs (98 to 102 atoms): 731 to 1,319 s each on 16 vCPUs (AMD EPYC, Intel Xeon).", "HSE06 levels in VASP, 4 runs (98 to 102 atoms): 34 to 91 s each on 16 vCPUs (AMD EPYC, Intel Xeon).", "r²SCAN optical spectrum in VASP, 4 runs (98 to 102 atoms): 212 to 315 s each on 16 vCPUs (AMD EPYC).", "r²SCAN+rVV10 force constants in VASP, with no result, 2 runs: 386 to 738 s each on 16 vCPUs (AMD EPYC).", "r²SCAN response to a field in VASP, with no result: 3,418 s on 16 vCPUs (AMD EPYC)."]}